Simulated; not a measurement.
{"material": "amorphous Hf₀.₇Ca₀.₃O₁.₇ on 4H-SiC", "family": "amorphous insulators on GaN and silicon carbide", "design": {"channel": "4H-SiC", "host": "Hf", "guest": "Ca", "share": 0.3, "nitrogen": 0}, "what": "one cell of amorphous Hf₀.₇Ca₀.₃O₁.₇", "formula": "Ca11Hf26O63", "method": "Quenched from the melt with the learned potential PET-MAD, which also gave the vibrations, and relaxed with its cell in r²SCAN (our DFT code). The gap with vibrations is from one snapshot, so its difference from the gap at rest is noisy. A gap is at Γ. It passes over one filled level for every 20 anions, and up to as many empty ones that are spread over fewer than ten atoms. The optical permittivity is from r²SCAN in VASP.", "check_against_measurements": {"summary": "Barriers for holes were compared with 18 photoemission values from three groups, mostly of simple oxides on GaN. A change of insulator within one group's values was 0.63 eV off, against 1.03 eV for predicting no change, but among the metal oxides alone it was hardly better than predicting no change. Barriers for electrons failed the same check (1.6 eV off, no better than no change), and oxynitrides, the interface's own dipole and the other properties are unchecked.", "properties": {"barrier for holes": {"bar": "missed, with an error in a change of 0.63 eV, where 0.5 was allowed and predicting no change gives 1.03", "least_change_taken_as_resolved": "0.65 eV"}}, "failed": {"barrier for electrons": "an error in a change of 1.63 eV, against a bar of 0.50 and 1.60 for predicting no change"}}, "known_limit": "Against 12 measured cases on GaN and SiC, ten of this method's conduction edges were within about 0.8 eV, as often high as low. MgO's was about 3 eV too low, and that of an oxide of Al and Ti 1.5 eV too high. So a change in the barrier for electrons between insulators was no better than predicting none.", "caveats": ["By our own rule, a cell is partly crystallised if its cations' strongest Bragg peak is over half a perfect crystal's. Glassy ones have 0.15 to 0.4 of it, and some lie between.", "The hybrid's gaps of these glasses can miss those of real films by about 2 eV either way. Silica's is 9.9 eV against a measured 8.9 (Afanas'ev and Stesmans, 2000), and MgO's barriers on GaN are 2.3 eV for holes and 0.1 for electrons, against a measured 1.2 and 2.8 (Supardan and colleagues, 2019)."], "quench_ps": 13.8, "partly_crystallised": false, "density_g_cm3": 6.757, "optical_permittivity_zz": 3.527, "gap_ev": {"r2scan": 4.032, "hse06": 5.037, "dielectric_dependent_pbe0": 6.075, "dielectric_dependent_pbe0_with_vibrations": 5.654}, "cations": {"Ca": {"anions_around": 5.727, "median_bond_angstrom": 2.358}, "Hf": {"anions_around": 5.808, "median_bond_angstrom": 2.079}}, "largest_force_left_ev_angstrom": 0.017, "structure_from_learned_potential": {"lattice_angstrom": [[11.439, 0.0, 0.0], [0.0, 11.439, 0.0], [0.0, 0.0, 11.439]], "sites_fractional": [["Ca", 0.1942, 0.4339, 0.6612], ["Ca", 0.4763, 0.6503, 0.6698], ["Ca", 0.0918, 0.9274, 0.3621], ["Hf", 0.9385, 0.9824, 0.5758], ["Hf", 0.4875, 0.84, 0.9535], ["O", 0.1548, 0.5146, 0.8553], ["O", 0.5389, 0.4815, 0.7997], ["Hf", 0.3834, 0.8983, 0.4934], ["O", 0.0168, 0.797, 0.5125], ["O", 0.3348, 0.4808, 0.9956], ["O", 0.4486, 0.3095, 0.437], ["O", 0.8577, 0.1349, 0.5241], ["O", 0.8701, 0.14, 0.9437], ["Ca", 0.9249, 0.2015, 0.1278], ["O", 0.9597, 0.1181, 0.7279], ["O", 0.6526, 0.0469, 0.502], ["O", 0.8583, 0.2501, 0.3349], ["O", 0.845, 0.674, 0.7503], ["Hf", 0.51, 0.4935, 0.967], ["O", 0.8894, 0.4561, 0.8385], ["Hf", 0.4228, 0.1675, 0.0179], ["O", 0.562, 0.7989, 0.807], ["Ca", 0.7411, 0.7241, 0.9081], ["O", 0.5995, 0.4889, 0.5744], ["Hf", 0.3931, 0.1559, 0.7408], ["O", 0.4623, 0.6038, 0.3538], ["Hf", 0.6455, 0.3728, 0.7043], ["Hf", 0.6834, 0.1255, 0.9104], ["O", 0.3011, 0.5852, 0.603], ["O", 0.119, 0.7318, 0.8633], ["O", 0.89, 0.4568, 0.4331], ["O", 0.2471, 0.1485, 0.0458], ["O", 0.6817, 0.5404, 0.0016], ["O", 0.712, 0.2843, 0.851], ["O", 0.7459, 0.9994, 0.8125], ["Hf", 0.7775, 0.0732, 0.3712], ["Hf", 0.8056, 0.4134, 0.2908], ["O", 0.841, 0.0487, 0.1967], ["O", 0.2869, 0.2495, 0.642], ["O", 0.0716, 0.3007, 0.5567], ["Hf", 0.5157, 0.1538, 0.4886], ["O", 0.0872, 0.9667, 0.9408], ["O", 0.4091, 0.0514, 0.3924], ["O", 0.9753, 0.3385, 0.999], ["O", 0.8958, 0.514, 0.1876], ["Hf", 0.1821, 0.8831, 0.7819], ["Hf", 0.5174, 0.4622, 0.425], ["Hf", 0.5013, 0.0045, 0.2452], ["O", 0.6157, 0.1585, 0.3228], ["O", 0.44, 0.0344, 0.6117], ["Hf", 0.1739, 0.6903, 0.5356], ["O", 0.6282, 0.1182, 0.0765], ["O", 0.2411, 0.0559, 0.7651], ["Ca", 0.9566, 0.6435, 0.331], ["O", 0.3636, 0.259, 0.8785], ["O", 0.5459, 0.2384, 0.6591], ["O", 0.4164, 0.9787, 0.0797], ["O", 0.2726, 0.8267, 0.6467], ["O", 0.3022, 0.8541, 0.9221], ["Hf", 0.9228, 0.9867, 0.8609], ["Hf", 0.8479, 0.4747, 0.019], ["Hf", 0.7801, 0.8956, 0.1461], ["O", 0.0119, 0.9003, 0.7309], ["O", 0.6316, 0.8372, 0.0511], ["O", 0.7662, 0.3287, 0.1281], ["O", 0.4434, 0.8536, 0.3115], ["Ca", 0.0263, 0.7772, 0.0627], ["Hf", 0.8757, 0.7152, 0.583], ["Hf", 0.1323, 0.1649, 0.6596], ["Hf", 0.603, 0.2659, 0.1825], ["O", 0.63, 0.4128, 0.2981], ["O", 0.0899, 0.2882, 0.7905], ["O", 0.1947, 0.671, 0.1005], ["O", 0.1533, 0.9116, 0.1786], ["O", 0.9214, 0.6291, 0.9774], ["O", 0.9034, 0.9592, 0.4037], ["O", 0.0417, 0.6033, 0.6375], ["O", 0.5091, 0.0768, 0.8748], ["O", 0.1039, 0.0406, 0.5383], ["Hf", 0.2568, 0.6349, 0.9527], ["Ca", 0.6253, 0.9307, 0.6634], ["Ca", 0.1914, 0.3414, 0.9533], ["Hf", 0.9978, 0.6001, 0.8133], ["O", 0.4433, 0.1809, 0.1915], ["O", 0.8624, 0.8776, 0.9843], ["O", 0.8156, 0.3375, 0.6571], ["O", 0.6638, 0.9317, 0.2825], ["O", 0.2451, 0.8201, 0.4253], ["O", 0.7856, 0.6709, 0.4461], ["Hf", 0.9095, 0.3026, 0.5148], ["Ca", 0.6103, 0.7519, 0.3782], ["O", 0.1462, 0.6182, 0.3845], ["Ca", 0.3002, 0.6961, 0.2751], ["O", 0.4425, 0.6706, 0.972], ["Hf", 0.9204, 0.2814, 0.8301], ["Hf", 0.2286, 0.9764, 0.0459], ["O", 0.5203, 0.331, 0.0397], ["O", 0.5148, 0.8005, 0.5442], ["O", 0.8887, 0.7834, 0.2072], ["O", 0.8055, 0.8699, 0.6111]]}, "structure_after_r2scan": {"lattice_angstrom": [[11.134, 0.056, 0.005], [0.056, 11.48, 0.008], [0.005, 0.008, 11.709]], "sites_fractional": [["Ca", 0.1968, 0.4332, 0.6604], ["Ca", 0.4775, 0.6527, 0.6711], ["Ca", 0.0933, 0.931, 0.3634], ["Hf", 0.9375, 0.9834, 0.5757], ["Hf", 0.4882, 0.8466, 0.9473], ["O", 0.1608, 0.5157, 0.8512], ["O", 0.5399, 0.4792, 0.8001], ["Hf", 0.3819, 0.9005, 0.4961], ["O", 0.0172, 0.8013, 0.5202], ["O", 0.3335, 0.4826, 0.0011], ["O", 0.4518, 0.3146, 0.4375], ["O", 0.8543, 0.1362, 0.522], ["O", 0.8713, 0.1377, 0.9412], ["Ca", 0.9349, 0.1921, 0.1198], ["O", 0.9585, 0.1177, 0.7273], ["O", 0.6481, 0.0444, 0.4954], ["O", 0.8697, 0.2432, 0.3332], ["O", 0.8438, 0.679, 0.7551], ["Hf", 0.5112, 0.4909, 0.9643], ["O", 0.8867, 0.4563, 0.8406], ["Hf", 0.4209, 0.1666, 0.0194], ["O", 0.5637, 0.8025, 0.8053], ["Ca", 0.7409, 0.7221, 0.9125], ["O", 0.6014, 0.4863, 0.5763], ["Hf", 0.3957, 0.1537, 0.7438], ["O", 0.467, 0.605, 0.3549], ["Hf", 0.6446, 0.3708, 0.7033], ["Hf", 0.6834, 0.1245, 0.913], ["O", 0.3051, 0.5832, 0.5977], ["O", 0.1193, 0.7323, 0.8645], ["O", 0.8844, 0.4539, 0.4285], ["O", 0.2399, 0.1485, 0.0416], ["O", 0.6826, 0.5374, 0.0044], ["O", 0.709, 0.2797, 0.8472], ["O", 0.742, 0.9991, 0.8142], ["Hf", 0.7788, 0.0736, 0.3678], ["Hf", 0.8151, 0.4025, 0.2834], ["O", 0.8447, 0.047, 0.1971], ["O", 0.2912, 0.2486, 0.6444], ["O", 0.0738, 0.2997, 0.5534], ["Hf", 0.5102, 0.1548, 0.4894], ["O", 0.0869, 0.9663, 0.9374], ["O", 0.3997, 0.0551, 0.396], ["O", 0.9786, 0.3342, 0.9938], ["O", 0.9044, 0.5091, 0.1858], ["Hf", 0.1842, 0.8828, 0.7831], ["Hf", 0.5248, 0.4646, 0.4259], ["Hf", 0.4941, 0.0086, 0.2496], ["O", 0.6112, 0.1585, 0.3203], ["O", 0.4376, 0.0347, 0.6123], ["Hf", 0.1739, 0.6901, 0.536], ["O", 0.625, 0.119, 0.0756], ["O", 0.2403, 0.0556, 0.7636], ["Ca", 0.948, 0.6414, 0.3336], ["O", 0.3677, 0.2578, 0.8788], ["O", 0.5474, 0.2347, 0.6584], ["O", 0.4129, 0.9792, 0.0857], ["O", 0.2737, 0.8241, 0.6483], ["O", 0.3024, 0.859, 0.9235], ["Hf", 0.9216, 0.9841, 0.8587], ["Hf", 0.8534, 0.4722, 0.0203], ["Hf", 0.7771, 0.8972, 0.1441], ["O", 0.0125, 0.901, 0.7301], ["O", 0.6294, 0.8372, 0.049], ["O", 0.7708, 0.3221, 0.1267], ["O", 0.4404, 0.8577, 0.3175], ["Ca", 0.0241, 0.7756, 0.0644], ["Hf", 0.8764, 0.7173, 0.5897], ["Hf", 0.1322, 0.165, 0.6581], ["Hf", 0.6002, 0.2664, 0.1827], ["O", 0.6356, 0.4094, 0.298], ["O", 0.0896, 0.2922, 0.7836], ["O", 0.2024, 0.6806, 0.1005], ["O", 0.1415, 0.9217, 0.1781], ["O", 0.9256, 0.6261, 0.9778], ["O", 0.902, 0.9568, 0.4064], ["O", 0.0412, 0.6046, 0.64], ["O", 0.5045, 0.0664, 0.8799], ["O", 0.1072, 0.0413, 0.5385], ["Hf", 0.26, 0.637, 0.9544], ["Ca", 0.6235, 0.9335, 0.6637], ["Ca", 0.1909, 0.3433, 0.9475], ["Hf", 0.9985, 0.5993, 0.8142], ["O", 0.4361, 0.1835, 0.19], ["O", 0.862, 0.8793, 0.9853], ["O", 0.8203, 0.3389, 0.6579], ["O", 0.6611, 0.9343, 0.2788], ["O", 0.2436, 0.819, 0.4287], ["O", 0.7853, 0.6741, 0.4554], ["Hf", 0.9084, 0.3027, 0.5126], ["Ca", 0.6137, 0.7578, 0.3807], ["O", 0.1417, 0.6212, 0.3874], ["Ca", 0.3005, 0.6963, 0.2795], ["O", 0.4462, 0.6711, 0.9602], ["Hf", 0.9181, 0.2811, 0.8273], ["Hf", 0.2247, 0.977, 0.0477], ["O", 0.5193, 0.3305, 0.0409], ["O", 0.5159, 0.8013, 0.5453], ["O", 0.8805, 0.7786, 0.2053], ["O", 0.8039, 0.8725, 0.6134]]}, "run_times": ["r²SCAN and HSE06 on the channel's crystal in our DFT code (8 atoms): 8 s on 16 vCPUs (Intel Xeon).", "melt, quench and vibrations of the glass with PET-MAD, 6 runs (100 atoms): 1,491 to 6,026 s each on 4 vCPUs (AMD EPYC).", "r²SCAN relaxation of the glass in our DFT code, 6 runs (100 atoms): 121 to 696 s each on 16 vCPUs (AMD EPYC).", "levels of the glass in our DFT code, once with HSE06 and twice with dielectric-dependent PBE0, 6 runs (100 atoms): 595 to 1,280 s each on 16 vCPUs (AMD EPYC, Intel Xeon).", "melt and quench of the insulator on the channel with PET-MAD, 10 runs (277 atoms): 657 to 1,411 s each on 16 vCPUs (AMD EPYC, Intel Xeon).", "r²SCAN relaxation of the stack in our DFT code, 10 runs (373 atoms): 231 to 548 s each on 16 vCPUs (AMD EPYC, Intel Xeon)."]}